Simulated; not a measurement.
{"material": "amorphous Si₆₂B₂₇Ca₁₁ oxynitride with 19% N", "nominal_atomic_percent": {"B": 10.37, "Ca": 4.23, "N": 11.7, "O": 49.88, "Si": 23.82}, "how_its_cells_were_made": "The learned potential PET-MAD-S 1.6 cooled 6 melts of about 99 atoms (starting temperature 4000 to 4300 K) at 110 to 120 K/ps, with its pressure corrected to DFT's, to 45% of their starting temperature, and then to 300 K in a few ps. VASP, in r²SCAN+rVV10 without spin, then relaxed each glass's atoms and volume at 0 K. Springs kept the hot anions from pairing. So fast a quench leaves more disorder than a real glass has, and the composition may really crystallise or unmix.", "caution": "Some of these results are doubtful; see the notes after them.", "cell": "Number 5 of 6. One cell's values scatter about the glass's.", "atoms_in_the_cell": {"B": 11, "Ca": 4, "N": 11, "O": 50, "Si": 23}, "structure": {"method": "A learned potential's quench, last relaxed in r²SCAN+rVV10 by our DFT code.", "cubic_cell_side_angstrom": 11.005, "positions_angstrom": {"B": [[5.18, 2.41, 4.4], [0.83, 3.2, 5.41], [5.83, 6.94, 3.22], [9.26, 3.0, 8.99], [1.19, 5.72, 1.32], [1.04, 9.92, 7.68], [4.74, 3.44, 10.81], [3.64, 5.42, 0.63], [2.04, 7.69, 5.02], [10.54, 6.59, 3.0], [1.12, 7.39, 7.48]], "Ca": [[8.95, 5.05, 10.79], [2.79, 1.17, 0.38], [0.92, 7.97, 10.14], [1.58, 4.42, 9.62]], "N": [[5.23, 8.54, 0.68], [5.1, 1.55, 3.42], [5.9, 5.68, 3.0], [1.54, 7.34, 6.13], [4.82, 4.58, 0.7], [3.88, 10.16, 2.72], [3.81, 0.53, 9.51], [3.65, 3.25, 9.92], [4.88, 2.94, 5.63], [5.72, 2.21, 8.26], [7.13, 6.37, 0.47]], "O": [[1.04, 9.89, 2.81], [3.08, 2.23, 7.47], [7.12, 0.34, 9.77], [0.73, 6.13, 2.54], [10.42, 3.17, 9.92], [6.18, 7.64, 9.24], [4.86, 9.8, 7.77], [7.5, 0.4, 4.24], [10.55, 9.27, 0.77], [1.18, 6.44, 8.43], [6.4, 8.27, 6.53], [8.05, 2.82, 9.79], [3.27, 8.81, 9.68], [7.39, 4.01, 1.44], [2.49, 5.2, 1.32], [7.76, 8.99, 10.85], [8.12, 6.63, 7.73], [5.73, 8.23, 3.35], [9.47, 1.92, 8.1], [9.33, 10.34, 2.79], [2.57, 8.03, 3.86], [0.54, 8.65, 7.94], [3.6, 6.52, 10.76], [6.67, 10.3, 2.1], [5.76, 2.44, 10.89], [0.22, 10.98, 7.54], [3.09, 0.88, 5.05], [9.81, 3.4, 1.4], [2.38, 10.09, 7.58], [9.13, 4.37, 8.4], [0.41, 2.36, 6.39], [8.04, 9.18, 8.31], [0.0, 3.91, 4.61], [0.45, 5.86, 0.18], [7.43, 2.33, 6.07], [8.04, 1.49, 1.92], [10.27, 7.93, 3.05], [8.93, 4.97, 5.84], [5.02, 10.17, 5.1], [10.45, 0.99, 0.69], [2.56, 8.4, 1.2], [6.69, 4.51, 7.16], [6.97, 10.87, 6.67], [1.33, 2.83, 0.53], [8.58, 3.36, 3.73], [9.63, 10.51, 9.75], [9.46, 0.67, 5.84], [9.57, 5.76, 3.45], [1.27, 10.55, 10.39], [2.18, 3.34, 5.22]], "Si": [[5.38, 9.36, 2.17], [3.25, 2.31, 5.88], [7.86, 0.81, 5.73], [5.78, 9.79, 6.47], [8.21, 5.08, 7.27], [10.53, 9.37, 2.4], [8.41, 3.03, 2.17], [10.42, 1.24, 7.01], [10.77, 10.65, 10.85], [4.04, 2.02, 8.81], [7.14, 7.89, 7.94], [4.28, 0.22, 4.1], [6.27, 5.23, 1.41], [6.16, 3.01, 6.84], [8.09, 10.06, 9.67], [6.7, 1.92, 9.67], [6.63, 7.8, 10.83], [10.8, 2.55, 0.4], [3.74, 8.1, 0.05], [9.51, 4.48, 4.44], [2.48, 9.15, 2.66], [7.9, 0.12, 2.74], [3.57, 10.14, 8.68]]}}, "density": {"method": "The volume that VASP's r²SCAN+rVV10 gave after the learned potential's quench.", "known_error": "It was 4% from the measured density (root mean square) in 45 oxide glasses and dense films.", "g_per_cm3": 2.34}, "thermal_conductivity": {"method": "Calculated by the harmonic theory of Allen and Feldman, in r²SCAN+rVV10 without spin, by our plane-wave PAW DFT code. That relaxed the cell's atoms again at its volume, to 0.003 eV/Å, and found its force constants by perturbation theory, at 500 eV and Γ. They were interpolated to 4×4×4 wavevectors, with the long-ranged forces of the Born charges. A mode's diffusivity sums its couplings to the others by the heat flux, and we gave that sum's delta function a Gaussian's standard deviation of 1.6 meV, which is four spacings of the lower half of the modes. The modes have Bose–Einstein statistics, and the structure is frozen at every temperature. Anharmonicity, the long free paths of sound waves, any electrons' heat and a film's interfaces are left out.", "known_error": "It usually reads low, and it failed its check on films. For about 55 bulk oxide glasses at room temperature, it gave a median 0.8 of the measured value, and 0.65 to 1.1 for eight in ten. About a quarter of those were measured as diffusivities, which we multiplied by our own heat capacities. For 19 oxide and nitride films the median was 0.8 too, but that range was 0.5 to 1.6, and it predicted the changes between one laboratory's films no better than assuming none. In–Zn and In–Ga–Zn oxides read 0.45 to 0.75, and no oxide of Hf or Zr could be checked. Other temperatures are nearly unchecked, and the cold values can be much lower still, as Si₃N₄'s was at 100 K.", "at_300_k_w_per_m_k": 0.833, "along_x_y_and_z_at_300_k_w_per_m_k": [0.824, 0.908, 0.767], "by_temperature_w_per_m_k": {"100 K": 0.415, "150 K": 0.575, "200 K": 0.688, "250 K": 0.771, "300 K": 0.833, "400 K": 0.92, "500 K": 0.975, "600 K": 1.01}}, "dielectric_response": {"method": "Perturbation theory in r²SCAN+rVV10 by our DFT code, on a shifted 2×2×2 mesh, with the ions' part from the harmonic modes at Γ. One soft mode can dominate that part in a cell.", "known_error": "These weren't themselves checked against measurements. In 356 oxide cells both constants were a median 2% above those of a method in VASP, whose static constant erred by about 25% against measured oxides. That one was 1.6 to 1.8 times too high for five of nine films with much La or Zr, and only 0.4 to 0.6 of the four highest measured constants, those of Nb₂O₅, SrTa₂O₆, LaLuO₃ and a bismuth borate.", "electronic_dielectric_constant": 2.5, "static_dielectric_constant": 5.12, "mean_born_charges_e": {"B": 2.06, "Ca": 2.31, "N": -1.93, "O": -1.7, "Si": 3.23}}, "notes_on_the_results": {"caution": ["In this cell, as last relaxed in r²SCAN+rVV10 by our DFT code, boron has only two neighbours within 2 Å at 3 of 11 sites. The learned potential's fast quench often leaves such atoms, which a real glass needn't have. In r²SCAN+rVV10, cells with them typically have a harmonic mode at 1,800 to 2,100 cm⁻¹, which cells without them lack."]}, "run_times": ["r²SCAN+rVV10 relaxation, perturbation theory with a field and Allen–Feldman sums in our DFT code (99 atoms): 379 s on 16 vCPUs (AMD EPYC)."]}